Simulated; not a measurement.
{"formula": "NaBr", "space_group": "Fm-3m", "property": "an insulator's gap by GW with its levels iterated, and r²SCAN's screening held", "method": {"name": "evGW₀, starting from the crystal as relaxed in r²SCAN+rVV10", "program": "VASP 6.6.1; our DFT code", "as_run": ["evGW₀, by VASP on top of our DFT code's G₀W₀, on the structure that r²SCAN+rVV10 relaxed in our DFT code, without spin–orbit coupling or phonons. The levels in G are iterated, while the orbitals and the screening stay r²SCAN's."], "by_quantity": ["band gap, least direct gap: evGW₀"], "in_general": "The quasiparticle levels are put back into the Green's function until they reproduce themselves, while the orbitals and the screening stay r²SCAN's. That suits s and p semiconductors, and fails where r²SCAN's bands are poor. Spin–orbit coupling and phonons are left out. On nine simple solids it missed measured gaps, with phonons' effect removed, by 0.1 eV on average and 0.4 at worst. Our DFT code calculates the first step and VASP the further cycles. Our own scripts extrapolate the first step in plane waves and k-points, add the cycles' change, and interpolate onto denser bands."}, "notes": ["evGW₀, by VASP on top of our DFT code's G₀W₀, on the structure that r²SCAN+rVV10 relaxed in our DFT code, without spin–orbit coupling or phonons. The levels in G are iterated, while the orbitals and the screening stay r²SCAN's.", "Convergence: the first step is our DFT code's, extrapolated in its k-mesh and basis. What the cycles add to it is VASP's, on 64 k-points with the screening cut off at 100 eV. The numerical error is about ±0.08 eV, its largest part from the first step's extrapolations."], "structure": {"cell": {"a": 5.897}, "sites": [["Na", "4a", 0, 0, 0], ["Br", "4b", 0.5, 0.5, 0.5]], "relaxed_in": "r²SCAN+rVV10", "starting_structure": "a measured one from the Crystallography Open Database"}, "values": {"band_gap_by_evGW₀_in_eV": 7.63, "least_direct_gap_by_evGW₀_in_eV": 7.63}, "notes_on_the_results": {"notes": ["Band gap by evGW₀: 7.63 eV, direct, at Γ.", "Between the two edge states r²SCAN gives a gap of 5.07 eV, one step of GW from it gives 7.30 and evGW₀ gives 7.63.", "One step keeps only the share Z of the correction, 0.82 at the top and 0.86 at the bottom, and iterating the levels restores part of the rest."], "on_the_method": {"caveats": ["The numerical error is about ±0.08 eV, its largest part from the first step's extrapolations."], "uncertainty_of_the_calculation": {"band gap": "0.08 eV"}}}, "run_times": {"this_calculation": ["Our DFT code, G₀W₀@r²SCAN quasiparticle energies with their ground state, 6 runs (2 atoms): from 2 s (2×2×2 k-mesh, 124 bands, 100 eV screening cutoff) to 3.5 min (2×2×2 k-mesh, 1,724 bands, 600 eV screening cutoff) on 4 vCPUs (Intel Xeon), summing to 6.7 min."]}}